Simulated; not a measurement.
{"formula": "PtGe2", "space_group": "Pnnm", "property": "surface energy and work function", "of": {"face": "(1 0 1)", "termination": "Ge, with Pt at 0.44 Å beneath it as cut"}, "method": {"name": "r²SCAN on a slab", "program": "dft", "known_error": "In our r²SCAN tests, work functions were 0.2 eV too low on average and up to 0.7 (37 faces of 16 crystals), and five elements' mean surface energies within 21% of measurement; compounds' are untested."}, "notes": ["The surface stress is rough: in our test on one face of a metal, it went from 0.8 to 1.9 N/m with the mesh and the thickness.", "The slab is bare and stoichiometric. A learned potential (PET-OMat) chose its cut and starting positions, from which r²SCAN relaxed it. A reconstruction may have been missed, and no other thickness was tried.", "The values leave out spin–orbit coupling."], "caution": "The crystal's structure or ground state is in some doubt; see the notes after the results.", "structure": {"cell": {"a": 5.768, "b": 6.227, "c": 2.958}, "sites": [["Pt", "2a", 0, 0, 0], ["Ge", "4g", 0.1679, 0.3731, 0]], "relaxed_in": "r²SCAN", "starting_structure": "a measured one from the Crystallography Open Database", "slab": {"atoms": 30, "thickness_A": 13.2, "surface_cell": {"a": 6.23, "b": 6.48, "gamma": 90.0}}}, "values": {"surface_energy_J_per_m2": 0.96, "work_function_eV": 4.71, "tensile_surface_stress_averaged_over_directions_N_per_m": 0.4, "outer_atoms_move_out_from_slab_middle_A": {"Ge": -0.18}}, "ground_state": {"method": "r²SCAN", "program": "dft", "energy_above_hull_meV_per_atom": 16, "magnetic_order": "none"}, "notes_on_the_results": {"notes": ["The cut breaks 9.9 Pt–Ge (2.55 Å) and 5.0 Pt–Pt (2.96 Å) bonds per nm², besides 9.9 Ge–Ge (2.96 Å) contacts, for the two new faces together.", "The remaining notes are on the crystal's structure and ground state.", "Learned potentials relaxed some other structures of this formula and put them higher, and DFT didn't calculate them, so one may still be lower."]}, "run_times": {"this_property": ["The learned potential PET-OMat, first guess at the structure, which DFT may not use (6 atoms): 8 s on 4 vCPUs (Intel Xeon).", "The learned potential PET-OMat, screening and relaxations of candidate slabs, 3 runs (at most 112 atoms): from 20 s (1 face) to 2.2 min (14 faces) on 16 vCPUs (Intel Xeon), summing to 3.2 min.", "r²SCAN relaxation in a fixed cell, 3 runs (cell with vacuum): from 84 s (18 atoms, 91 k-points, 3 steps) to 1.9 min (30 atoms, 36 k-points, 4 steps) on 16 vCPUs (AMD EPYC), summing to 4.8 min.", "r²SCAN single point, 6 runs: from 8 s (6 atoms, 2,090 k-points) to 45 s (30 atoms, 81 k-points, cell with vacuum) on 16 vCPUs (AMD EPYC), summing to 2.9 min.", "Together these used 2.9 vCPU-hours.", "These runs were for 3 cuts of its faces together."]}}